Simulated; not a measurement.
{"formula": "HoCrBr6", "space_group": "C2", "property": "refractive index and optical absorption", "method": {"name": "r²SCAN+U+rVV10 by independent particles, moved to HSE06's gap, without excitons, local fields, phonons or spin–orbit coupling", "program": "our DFT code", "known_error": "We have no test on magnets or with 4f electrons held in the core, and in our tests on 54 other crystals with direct gaps over 1.2 eV, it missed the refractive index measured below the gap by 3% on average."}, "notes": ["The onsets share the error of HSE06's gap. In our tests on 44 magnetic insulators of 3d metals, HSE06 missed the measured gap, mostly an edge of absorption, by 0.7 eV on average, and was usually too wide.", "Coordinates of k are in the reciprocal axes of the conventional cell.", "The remaining notes are on the crystal's structure and ground state.", "Ho is calculated as trivalent, with its 4f electrons held in the core, so their moment and levels are left out. Its PAW file is pslibrary's, regenerated with an added f projector that was set by agreement with VASP.", "In our tests on five chlorides and bromides, the gap in r²SCAN with a U was up to 1.5 eV too narrow.", "r²SCAN+U+rVV10 can choose the wrong magnetic order, or give one to a crystal that really has none."], "caution": "The crystal's structure or ground state is in some doubt; see the notes after the results.", "values": {"refractive_index_at_long_wavelengths": 2.0, "electronic_permittivity": 4.0, "refractive_index_at_589_nm": 2.08, "refractive_index_at_589_nm_by_polarisation": {"nearly perpendicular to the ab plane": 2.05, "at 5° from a": 2.1, "along b": 2.1}, "birefringence_at_long_wavelengths": 0.044, "birefringence_at_589_nm": 0.054, "abbe_number": 14, "onset_of_direct_absorption_at_1_per_μm_eV": 3.28, "onset_above_band_gap_eV": 0.26, "onset_of_direct_absorption_at_10_per_μm_eV": 3.41, "direct_absorption_at_589_nm_per_μm": 0, "efficiency_of_an_ideal_solar_cell_0.5_μm_thick_by_direct_absorption_percent": 2.2}, "structure": {"cell": {"a": 6.684, "b": 11.565, "c": 6.61, "beta": 109.46}, "sites": [["Ho", "2a", 0, 0, 0], ["Cr", "2a", 0, 0.3326, 0], ["Br", "4c", 0.2279, 0.3325, 0.7629], ["Br", "4c", 0.2296, 0.1799, 0.2445], ["Br", "4c", 0.2322, 0.4853, 0.2415]], "relaxed_in": "r²SCAN+U+rVV10 (U = 1 eV on Cr)", "starting_structure": "a calculated one from the Open Quantum Materials Database"}, "ground_state": {"method": "r²SCAN+U+rVV10", "program": "our DFT code", "energy_above_hull_meV_per_atom": 20, "magnetic_order_without_4f_moments": "ferromagnetic", "kind_of_order_is_decided_in_this_method": false}, "notes_on_the_results": {"notes": ["Every transition is moved up by 0.96 eV, which makes the least direct gap 3.24 eV, as in HSE06. The band gap in HSE06 is 3.01 eV, and without phonons nothing is absorbed between the two.", "The transition across r²SCAN+U+rVV10's least direct gap, at a point near k = (0.37, 0, −0.37), is forbidden or nearly so: its Kane energy 2|p|²/m is under 0.01 eV. The first transition at that point whose mean Kane energy is 1 eV or more lies 2.13 eV higher.", "The polarisations' onsets lie close together: their spread, from where one reaches 1 per μm to where all do, is 0.04 eV.", "Up to 10 eV, the mean ε₂, smoothed by 0.1 eV, has peaks of 2.1 at 3.6 eV, 4.3 at 6.3 eV, 4.4 at 8.4 eV and 4.2 at 9.0 eV.", "Sunlight (AM1.5G) offers 1.8 mA/cm² above the band gap of 3.01 eV, of which a film 500 nm thick on a mirror, with no reflection at its front, absorbs 0.9 by direct transitions. With only the radiative loss of a perfect absorber with that gap, a film's efficiency would be 2.2%.", "In a magnet one shift for all transitions is crude, and those within an ion's own shell, which colour many such crystals, are missing. Local fields would lower the index and the absorption most for light polarised perpendicular to its layers. In our tests on four layered semiconductors, that index less the one within the layers was 0.2 to 0.6 too high, so a large birefringence may be half the real one, and a small one many times too small or of the wrong sign. The 4f electrons of Ho are held in the core, so every transition from or to them is missing, and the real crystal can absorb light below these onsets.", "The remaining notes are on the crystal's structure and ground state.", "The magnetic order is undecided, since the lowest states are too close to rank with confidence.", "The gap depends on the order: in r²SCAN+U+rVV10 and on the same k-points, another state, with opposed spins and no net moment, has a gap that is 0.19 eV wider."]}, "run_times": {"this_property": ["Our DFT code, HSE06 single point with band energies (8 atoms, 30 k-points, bands at 6 k-points, spin-polarised): 3.8 min on 16 vCPUs (Intel Xeon).", "Our DFT code, r²SCAN+U+rVV10 single point with independent-particle optics (8 atoms, 192 k-points, 88 bands, k·p interpolation between the k-points, spin-polarised): 56 s on 16 vCPUs (Intel Xeon).", "Our DFT code, r²SCAN+U+rVV10 single point with independent-particle optics (8 atoms, 192 k-points, 1 k-point for the optics, 26 empty bands, spin-polarised): 73 s on 16 vCPUs (Intel Xeon).", "Together these used 95 vCPU-minutes."]}}